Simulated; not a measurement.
{"formula": "CsNiPdF6", "space_group": "C2", "property": "relaxed structure and formation energy", "method": {"name": "r²SCAN+U (U = 2.4 eV on Ni)", "program": "dft", "known_error": "On oxides and halides with a U in our tests, it missed measured formation enthalpies by 0.03 eV per atom and volumes by 1% on average. Its competing phases and elements may have used any of our builds. Put on one zero, their energies agreed within 0.13 meV per atom in nine of ten, but about one magnetic run in fifty ended in another state."}, "notes": ["A learned potential took the relaxation's first steps, and DFT finished it. No distortion of lower symmetry was looked for, except any that an order of spins or orbitals brings, so the crystal may be unstable against one.", "The hull is built from a list of measured and predicted phases of these elements, in the same method. Most of those were relaxed by a learned potential and then loosely by DFT, which in a few left the potential's cell as it was.", "The energies of the metals with a U, and of O₂, F₂ and Cl₂, each have a shift that is fitted to measured formation enthalpies.", "In our tests on fluorides of Cr and Co, the method favoured the metal's higher valence by about 0.2 eV per metal atom, which bears on the energy above the hull.", "A label such as F1 counts that element's sites, in the structure's order.", "The formation energy is relative to bcc Cs, Ni's fitted energy, fcc Pd (ferromagnetic in r²SCAN, unlike the real metal; the moments lower that metal by about 10 meV per Pd atom) and F₂'s fitted energy.", "Our list of phases has no other structure of this formula, so none was compared.", "r²SCAN+U can choose the wrong magnetic order, or give one to a crystal that really has none."], "caution": "Some of these results are doubtful; see the notes after them.", "values": {"formation_energy_eV_per_atom": -2.119, "energy_above_hull_meV_per_atom": 74, "band_gap_eV": 1.09, "gap_is_direct": false, "least_direct_gap_eV": 1.13, "density_g_per_cm3": 4.14, "volume_Å3_per_atom": 18.34, "magnetic_order": "ferromagnetic", "kind_of_order_is_decided_in_this_method": false, "net_moment_μB_per_formula_unit": 3.0, "dimensions_of_bonding": 3, "is_polar": true, "nearest_neighbours_Å": {"Ni–F": 1.96, "Pd–F": 1.97, "Cs–F": 2.94}, "neighbours": {"Cs": "6 F (2 at 2.94, 2 at 2.97 and 2 at 2.98 Å)", "Ni": "6 F (2 at 1.96 and 4 at 2.05 Å) [NiF₆ octahedron, angles 78 to 100°]", "Pd": "6 F (2 at 1.97, 2 at 1.98 and 2 at 2.18 Å)", "F1": "1 Pd at 1.97 Å, 1 Ni at 2.05 Å (Pd–F–Ni 100°) and 1 Cs at 2.97 Å", "F2": "1 Ni at 1.96 Å, 1 Pd at 2.18 Å (Ni–F–Pd 97°) and 1 Cs at 2.94 Å", "F3": "1 Pd at 1.98 Å, 1 Ni at 2.05 Å (Pd–F–Ni 101°) and 1 Cs at 2.98 Å"}, "shortest_distances_of_other_pairs_Å": {"Ni–Pd": 3.08}, "lowest_mixture_of_other_formulas": [{"formula": "Cs2PdF6", "space_group": "Fm-3m", "share_of_atoms": 0.5, "formation_energy_eV_per_atom": -2.372, "structure_is_from": "the Materials Project"}, {"formula": "NiF2", "space_group": "P4_2/mnm", "share_of_atoms": 0.333, "formation_energy_eV_per_atom": -2.309, "structure_is_from": "the Materials Project"}, {"formula": "PdF2", "space_group": "Pa-3", "share_of_atoms": 0.167, "formation_energy_eV_per_atom": -1.426, "structure_is_from": "the Materials Project"}], "energy_above_that_mixture_meV_per_atom": 74}, "structure": {"cell": {"a": 5.424, "b": 9.185, "c": 6.628, "beta": 90.75}, "sites": [["Cs", "2a", 0, 0, 0], ["Ni", "2b", 0, 0.6653, 0.5], ["Pd", "2b", 0, 0.3296, 0.5], ["F", "4c", 0.1366, 0.4914, 0.6606], ["F", "4c", 0.1691, 0.8034, 0.6806], ["F", "4c", 0.179, 0.1796, 0.6577]], "relaxed_in": "r²SCAN+U (U = 2.4 eV on Ni)", "before_relaxation": {"source": "a calculated one from the Alexandria database", "space_group": "C2", "cell": {"a": 5.525, "b": 9.364, "c": 6.583, "beta": 90.52}, "sites": [["Cs", "2a", 0, 0, 0], ["Ni", "2b", 0, 0.6666, 0.5], ["Pd", "2b", 0, 0.3311, 0.5], ["F", "4c", 0.1325, 0.4932, 0.6645], ["F", "4c", 0.1691, 0.8024, 0.6842], ["F", "4c", 0.1796, 0.1821, 0.6613]]}}, "notes_on_the_results": {"notes": ["Through its 6 F, Ni shares edges with 3 Pd. Through its 6 F, Pd shares edges with 3 Ni. That count leaves out Cs.", "The PdF₂ in the mixture lies 2 meV per atom below its usual form, which is in space group P4_2/mnm (COD 2310524).", "The magnetic order is undecided, since the lowest states are too close to rank with confidence.", "Occupations of the d shells' natural orbitals, out of 1 for each spin, with U = 2.4 eV on Ni: Ni, majority 1.00 × 4, 0.99 and minority 1.00 × 3, 0.11, 0.10.", "The band gap is indirect, from Γ to the zone-boundary point k = (0, 1, 0.5). Both edges of the gap belong to the majority spin. The least direct gap within one spin lies at a point near k = (0, 0.79, 0.49). Here k is in the reciprocal axes of the conventional cell.", "The crystal has moments on Pd, which has no U, and in our tests on such compounds the gap in r²SCAN+U was typically a third of HSE06's."]}, "run_times": {"relaxation_and_ground_state": ["The learned potential PET-OMat, first guess at the structure, which DFT may not use (9 atoms): 7 s on 4 vCPUs (Intel Xeon).", "r²SCAN+U single point, 17 runs: from 7 s (9 atoms, 45 k-points, light settings) to 30 s (18 atoms, 24 k-points, spin-polarised, light settings) on 4 vCPUs, summing to 4.6 min.", "r²SCAN+U single point (36 atoms, 12 k-points, spin-polarised, light settings): 15 s on 16 vCPUs (Intel Xeon).", "r²SCAN+U relaxation, 3 runs (spin-polarised): from 19 s (9 atoms, 60 k-points, 10 steps) to 27 s (18 atoms, 120 k-points, 2 steps) on 16 vCPUs (Intel Xeon), summing to 68 s.", "r²SCAN+U single point with band energies, 2 runs (9 atoms, 240 k-points, spin-polarised): 30 s (bands at 137 k-points) and 35 s (bands at 35 k-points) on 16 vCPUs (Intel Xeon).", "Together these used 58 vCPU-minutes."]}}